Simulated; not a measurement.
{"formula": "CdTe", "space_group": "Fm-3m", "property": "phonon-limited electrical resistivity", "method": {"name": "An attempt at harmonic phonons and their coupling to the electrons by linear response in r²SCAN, without spin–orbit coupling", "program": "dft", "known_error": "In our tests, several metals that have been made had an imaginary phonon in PBEsol, and of the 48 that didn't, three had one in r²SCAN."}, "notes": ["The second relaxation and the linear response have no dispersion forces."], "structure": {"cell": {"a": 6.044}, "sites": [["Cd", "4a", 0, 0, 0], ["Te", "4b", 0.5, 0.5, 0.5]], "relaxed_in": "r²SCAN+rVV10", "starting_structure": "a calculated one from the Materials Project"}, "values": {"resistivity_300K_microohm_cm": null}, "ground_state": {"method": "r²SCAN+rVV10", "program": "dft", "energy_above_hull_meV_per_atom": 119, "magnetic_order": "none"}, "notes_on_the_results": {"notes": ["No value is given. In r²SCAN it has an imaginary harmonic phonon, of 2.5i meV at q = (0.33, 0.33, 0.33) in the reciprocal axes of the cell that is given. The crystal may distort, or be held by its atoms' own motion, or the functional may be wrong. A mode this small can also come from too few k-points. Over the two modes of that frequency, Te has 100% of the atoms' mean square displacement. Of the mean square motion between Te and its nearest neighbours (Cd), 33% is along the bonds and the rest across them. The interpolated phonons have a larger imaginary one, of 4.6i meV, which may be a real instability or the interpolation's fault. For the linear response, the crystal was first relaxed again in r²SCAN, where its volume is 2.0% larger.", "The remaining notes are on the crystal's structure and ground state.", "The crystal lies 119 meV per atom above another structure of this formula, a measured one (COD 9008840) in space group F-43m."]}, "run_times": {"this_property": ["r²SCAN single point (2 atoms, 6×6×6 k-mesh): 8 s on 4 vCPUs (Intel Xeon).", "r²SCAN relaxation, 2 runs (2 atoms): 11 s (16×16×16 k-mesh, 2 steps) and 18 s (12×12×12 k-mesh, 5 steps) on 4 vCPUs (Intel Xeon).", "r²SCAN DFPT electron–phonon coupling with its ground state, Boltzmann resistivity and Eliashberg equations, completed despite an imaginary phonon (2 atoms, 9×9×9 k-mesh, 3×3×3 q-mesh, 24×24×24 fine k- and q-mesh): 3.9 min on 16 vCPUs (Intel Xeon).", "Together these used 65 vCPU-minutes."]}}